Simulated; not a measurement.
{"series": "On GaF₃(01-12) with one added GaF₃ unit, one Ga atom takes 3 of an anionic ligand in exchange for the surface's halide", "what_changes": "the ligand", "about": "These values are gathered from the members' own records, and the series may have further members that aren't given here. A pair of members is compared in the methods that have both. The methods disagree on it if two put it in opposite orders, each by more than any stated margin, and it's otherwise too close to tell if one is within that margin. Signs are counted likewise. A percentage is null where the mean size is within the margin. Agreement between methods doesn't show that they're right.", "quantities": [{"quantity": "the energy to take up the last ligand from its acid, in eV", "methods_and_checks": ["A model of a step in thermal atomic layer etching. Materials and reagents are varied systematically, so this pair needn't be a known or workable etch. Each value is the energy of its equation's right side less the left, so a large positive one is a very unfavourable step. What isn't in square brackets is a gas. Each gas is the one written molecule, though some would condense or form dimers, as those of Al and Ga do strongly. Plane-wave PAW DFT, with no zero-point terms. Learned potentials proposed the structures, r²SCAN+rVV10 converged them, and any other method is a single point on those. RPBE has no dispersion term, so can put a state that dispersion binds, as it does a large adsorbed molecule, far too high. This sort missed our check against the temperatures at which chlorosilanes and TiCl₄ begin to etch fluoride powders, which tests only an order. Over 17 cases, the energy of an atom's whole removal from one flat face in r²SCAN+rVV10 put 28 of 38 like pairs (74%) in the measured order, where the mark was 75% and chance gives 50%. Those cases rest on seven slabs, and no other ligand or sort of surface was tested. With two or more ligands on the atom, one search alone can miss a far lower form. "], "members": [{"member": "Br", "note": "[Ga with 2 Br] + HBr → [Ga with 3 Br] + HF.", "r²SCAN+rVV10": -0.15, "HSE06-D3(BJ)": -0.34, "rev-vdW-DF2": -0.24, "RPBE": -0.09, "ωB97M-V": -0.17}, {"member": "CH₃", "note": "[Ga with 2 CH₃] + CH₄ → [Ga with 3 CH₃] + HF. With 3 CH₃, the Ga atom has moved 2.1 Å from its site, and is already partly removed. With 3 CH₃, a ligand is mainly bonded to a neighbouring Ga atom. By a learned potential, the surface with 3 CH₃ on its Ga atom and 3 F fewer is metastable by about 2.0 eV.", "r²SCAN+rVV10": 2.03, "HSE06-D3(BJ)": 1.87, "rev-vdW-DF2": 1.79, "RPBE": 1.93, "ωB97M-V": 1.94}, {"member": "Cl", "note": "[Ga with 2 Cl] + HCl → [Ga with 3 Cl] + HF.", "r²SCAN+rVV10": -0.01, "HSE06-D3(BJ)": -0.17, "rev-vdW-DF2": -0.1, "RPBE": 0.0, "ωB97M-V": -0.04}, {"member": "C₂H₅", "note": "[Ga with 2 C₂H₅] + C₂H₆ → [Ga with 3 C₂H₅] + HF. With 2 C₂H₅, the Ga atom has moved 2.1 Å from its site. With 3 C₂H₅, the Ga atom has moved 2.2 Å from its site, and is already partly removed. With 3 C₂H₅, a ligand is mainly bonded to a neighbouring Ga atom. By a learned potential, the surface with 3 C₂H₅ on its Ga atom and 3 F fewer is metastable by about 1.4 eV.", "r²SCAN+rVV10": 1.88, "HSE06-D3(BJ)": 1.75, "rev-vdW-DF2": 1.65, "RPBE": 2.12, "ωB97M-V": 1.8}, {"member": "HCOO", "note": "[Ga with 2 HCOO] + HCOOH → [Ga with 3 HCOO] + HF. By a learned potential, the surface with 2 HCOO on its Ga atom and 2 F fewer is metastable by about 0.4 eV.", "r²SCAN+rVV10": -0.62, "HSE06-D3(BJ)": -0.52, "rev-vdW-DF2": -0.5, "RPBE": 0.08, "ωB97M-V": -0.63}, {"member": "I", "note": "[Ga with 2 I] + HI → [Ga with 3 I] + HF. With 3 I, the Ga atom has moved 3.3 Å from its site. By a learned potential, the surface with 3 I on its Ga atom and 3 F fewer is metastable by about 0.3 eV.", "r²SCAN+rVV10": -0.12, "HSE06-D3(BJ)": -0.37, "rev-vdW-DF2": -0.23, "RPBE": -0.06, "ωB97M-V": -0.1}, {"member": "NMe₂", "note": "[Ga with 2 NMe₂] + HNMe₂ → [Ga with 3 NMe₂] + HF. NMe₂ is dimethylamide. By a learned potential, the surface with 2 NMe₂ on its Ga atom and 2 F fewer is metastable by about 0.4 eV.", "r²SCAN+rVV10": 0.96, "HSE06-D3(BJ)": 0.84, "rev-vdW-DF2": 0.84, "RPBE": 1.21}, {"member": "OCH₃", "note": "[Ga with 2 OCH₃] + CH₃OH → [Ga with 3 OCH₃] + HF.", "HSE06-D3(BJ)": -0.13, "rev-vdW-DF2": -0.15, "RPBE": 0.21, "ωB97M-V": -0.15}, {"member": "acac", "note": "[Ga with 2 acac] + Hacac → [Ga with 3 acac] + HF. acac is acetylacetonate.", "r²SCAN+rVV10": -0.13, "HSE06-D3(BJ)": 0.01, "rev-vdW-DF2": 0.15, "RPBE": 1.48, "ωB97M-V": -0.27}, {"member": "hfac", "note": "[Ga with 2 hfac] + Hhfac → [Ga with 3 hfac] + HF. With 2 hfac, the Ga atom has moved 2.2 Å from its site. With 3 hfac, the Ga atom has moved 3.3 Å from its site, and is already partly removed. hfac is hexafluoroacetylacetonate. By a learned potential, the surface with 3 hfac on its Ga atom and 3 F fewer is metastable by about 0.4 eV.", "r²SCAN+rVV10": 0.05, "HSE06-D3(BJ)": 0.52, "rev-vdW-DF2": 0.42, "RPBE": 2.11, "ωB97M-V": 0.05}]}, {"quantity": "the energy for the atom to leave with its ligands, in eV", "methods_and_checks": ["A model of a step in thermal atomic layer etching. Materials and reagents are varied systematically, so this pair needn't be a known or workable etch. Each value is the energy of its equation's right side less the left, so a large positive one is a very unfavourable step. What isn't in square brackets is a gas. Each gas is the one written molecule, though some would condense or form dimers, as those of Al and Ga do strongly. Plane-wave PAW DFT, with no zero-point terms. Learned potentials proposed the structures, r²SCAN+rVV10 converged them, and any other method is a single point on those. RPBE has no dispersion term, so can put a state that dispersion binds, as it does a large adsorbed molecule, far too high. This sort missed our check against the temperatures at which chlorosilanes and TiCl₄ begin to etch fluoride powders, which tests only an order. Over 17 cases, the energy of an atom's whole removal from one flat face in r²SCAN+rVV10 put 28 of 38 like pairs (74%) in the measured order, where the mark was 75% and chance gives 50%. Those cases rest on seven slabs, and no other ligand or sort of surface was tested. With two or more ligands on the atom, one search alone can miss a far lower form. "], "members": [{"member": "Br", "note": "[Ga with 3 Br] → [vacancy] + GaBr₃.", "r²SCAN+rVV10": 2.3, "HSE06-D3(BJ)": 2.03, "rev-vdW-DF2": 1.71, "RPBE": 0.2, "ωB97M-V": 2.17}, {"member": "CH₃", "note": "[Ga with 3 CH₃] → [vacancy] + Ga(CH₃)₃. With 3 CH₃, the Ga atom has moved 2.1 Å from its site, and is already partly removed. With 3 CH₃, a ligand is mainly bonded to a neighbouring Ga atom. By a learned potential, the surface with 3 CH₃ on its Ga atom and 3 F fewer is metastable by about 2.0 eV.", "r²SCAN+rVV10": 2.11, "HSE06-D3(BJ)": 1.92, "rev-vdW-DF2": 1.86, "RPBE": 0.82, "ωB97M-V": 2.03}, {"member": "Cl", "note": "[Ga with 3 Cl] → [vacancy] + GaCl₃.", "r²SCAN+rVV10": 2.31, "HSE06-D3(BJ)": 1.98, "rev-vdW-DF2": 1.7, "RPBE": 0.26, "ωB97M-V": 2.18}, {"member": "C₂H₅", "note": "[Ga with 3 C₂H₅] → [vacancy] + Ga(C₂H₅)₃. With 3 C₂H₅, the Ga atom has moved 2.2 Å from its site, and is already partly removed. With 3 C₂H₅, a ligand is mainly bonded to a neighbouring Ga atom. By a learned potential, the surface with 3 C₂H₅ on its Ga atom and 3 F fewer is metastable by about 1.4 eV.", "r²SCAN+rVV10": 2.41, "HSE06-D3(BJ)": 2.2, "rev-vdW-DF2": 2.15, "RPBE": 0.67, "ωB97M-V": 2.34}, {"member": "HCOO", "note": "[Ga with 3 HCOO] → [vacancy] + Ga(HCOO)₃.", "r²SCAN+rVV10": 4.15, "HSE06-D3(BJ)": 3.67, "rev-vdW-DF2": 3.27, "RPBE": 1.15, "ωB97M-V": 4.12}, {"member": "I", "note": "[Ga with 3 I] → [vacancy] + GaI₃. With 3 I, the Ga atom has moved 3.3 Å from its site. By a learned potential, the surface with 3 I on its Ga atom and 3 F fewer is metastable by about 0.3 eV.", "r²SCAN+rVV10": 2.2, "HSE06-D3(BJ)": 2.03, "rev-vdW-DF2": 1.69, "ωB97M-V": 2.07}, {"member": "NMe₂", "note": "[Ga with 3 NMe₂] → [vacancy] + Ga(NMe₂)₃.", "r²SCAN+rVV10": 4.18, "HSE06-D3(BJ)": 3.7, "rev-vdW-DF2": 3.49, "RPBE": 1.04}, {"member": "OCH₃", "note": "[Ga with 3 OCH₃] → [vacancy] + Ga(OCH₃)₃.", "r²SCAN+rVV10": 4.5, "HSE06-D3(BJ)": 4.03, "rev-vdW-DF2": 3.68, "RPBE": 1.66, "ωB97M-V": 4.43}, {"member": "acac", "note": "[Ga with 3 acac] → [vacancy] + Ga(acac)₃.", "r²SCAN+rVV10": 3.5, "HSE06-D3(BJ)": 3.04, "rev-vdW-DF2": 2.62, "RPBE": -0.53, "ωB97M-V": 3.55}, {"member": "hfac", "note": "[Ga with 3 hfac] → [vacancy] + Ga(hfac)₃. With 3 hfac, the Ga atom has moved 3.3 Å from its site, and is already partly removed. By a learned potential, the surface with 3 hfac on its Ga atom and 3 F fewer is metastable by about 0.4 eV.", "r²SCAN+rVV10": 2.65, "HSE06-D3(BJ)": 1.65, "rev-vdW-DF2": 1.56, "RPBE": -1.75, "ωB97M-V": 2.47}]}, {"quantity": "the energy of the whole removal from this site, in eV", "methods_and_checks": ["A model of a step in thermal atomic layer etching. Materials and reagents are varied systematically, so this pair needn't be a known or workable etch. Each value is the energy of its equation's right side less the left, so a large positive one is a very unfavourable step. What isn't in square brackets is a gas. Each gas is the one written molecule, though some would condense or form dimers, as those of Al and Ga do strongly. Plane-wave PAW DFT, with no zero-point terms. Learned potentials proposed the structures, r²SCAN+rVV10 converged them, and any other method is a single point on those. RPBE has no dispersion term, so can put a state that dispersion binds, as it does a large adsorbed molecule, far too high. This sort missed our check against the temperatures at which chlorosilanes and TiCl₄ begin to etch fluoride powders, which tests only an order. Over 17 cases, the energy of an atom's whole removal from one flat face in r²SCAN+rVV10 put 28 of 38 like pairs (74%) in the measured order, where the mark was 75% and chance gives 50%. Those cases rest on seven slabs, and no other ligand or sort of surface was tested. With two or more ligands on the atom, one search alone can miss a far lower form. "], "members": [{"member": "Br", "note": "[surface] + 3 HBr → [vacancy] + GaBr₃ + 3 HF.", "r²SCAN+rVV10": 1.44, "HSE06-D3(BJ)": 0.67, "rev-vdW-DF2": 0.63, "RPBE": -0.56, "ωB97M-V": 1.21}, {"member": "CH₃", "note": "[surface] + 3 CH₄ → [vacancy] + Ga(CH₃)₃ + 3 HF.", "r²SCAN+rVV10": 6.03, "HSE06-D3(BJ)": 5.18, "rev-vdW-DF2": 5.0, "RPBE": 3.81, "ωB97M-V": 5.61}, {"member": "Cl", "note": "[surface] + 3 HCl → [vacancy] + GaCl₃ + 3 HF.", "r²SCAN+rVV10": 1.86, "HSE06-D3(BJ)": 1.14, "rev-vdW-DF2": 1.05, "RPBE": -0.14, "ωB97M-V": 1.61}, {"member": "C₂H₅", "note": "[surface] + 3 C₂H₆ → [vacancy] + Ga(C₂H₅)₃ + 3 HF.", "r²SCAN+rVV10": 6.2, "HSE06-D3(BJ)": 5.38, "rev-vdW-DF2": 5.14, "RPBE": 4.11, "ωB97M-V": 5.8}, {"member": "HCOO", "note": "[surface] + 3 HCOOH → [vacancy] + Ga(HCOO)₃ + 3 HF.", "r²SCAN+rVV10": 2.27, "HSE06-D3(BJ)": 1.9, "rev-vdW-DF2": 1.63, "RPBE": 0.85, "ωB97M-V": 2.15}, {"member": "I", "note": "[surface] + 3 HI → [vacancy] + GaI₃ + 3 HF.", "r²SCAN+rVV10": 1.27, "HSE06-D3(BJ)": 0.43, "rev-vdW-DF2": 0.46, "RPBE": -0.74, "ωB97M-V": 1.08}, {"member": "NMe₂", "note": "[surface] + 3 HNMe₂ → [vacancy] + Ga(NMe₂)₃ + 3 HF.", "r²SCAN+rVV10": 4.51, "HSE06-D3(BJ)": 3.84, "rev-vdW-DF2": 3.53, "RPBE": 2.84, "ωB97M-V": 4.22}, {"member": "OCH₃", "note": "[surface] + 3 CH₃OH → [vacancy] + Ga(OCH₃)₃ + 3 HF.", "r²SCAN+rVV10": 3.81, "HSE06-D3(BJ)": 3.26, "rev-vdW-DF2": 2.89, "RPBE": 1.93, "ωB97M-V": 3.59}, {"member": "acac", "note": "[surface] + 3 Hacac → [vacancy] + Ga(acac)₃ + 3 HF.", "r²SCAN+rVV10": 1.72, "HSE06-D3(BJ)": 1.33, "rev-vdW-DF2": 1.26, "RPBE": 0.78, "ωB97M-V": 1.43}, {"member": "hfac", "note": "[surface] + 3 Hhfac → [vacancy] + Ga(hfac)₃ + 3 HF.", "r²SCAN+rVV10": 1.4, "HSE06-D3(BJ)": 1.06, "rev-vdW-DF2": 0.96, "RPBE": 0.57, "ωB97M-V": 1.2}], "agreement": {"margin": 0.03, "all methods but RPBE": {"on_each_member's_sign": {"agree": 10, "disagree": 0}, "on_each_pair's_order": {"agree": 43, "disagree": 2}}, "all methods": {"on_each_member's_sign": {"agree": 7, "disagree": 3}, "on_each_pair's_order": {"agree": 42, "disagree": 3}}, "HSE06-D3(BJ) against r²SCAN+rVV10": {"on_each_member's_sign": {"agree": 10, "disagree": 0}, "on_each_pair's_order": {"agree": 43, "disagree": 2}, "mean_difference": -0.632, "mean_absolute_difference_as_percent_of_the_mean_size": 20.7, "mean_absolute_difference_in_changes_between_members_as_percent_of_their_mean_size": 10.9}, "rev-vdW-DF2 against r²SCAN+rVV10": {"on_each_member's_sign": {"agree": 10, "disagree": 0}, "on_each_pair's_order": {"agree": 43, "disagree": 2}, "mean_difference": -0.796, "mean_absolute_difference_as_percent_of_the_mean_size": 26.1, "mean_absolute_difference_in_changes_between_members_as_percent_of_their_mean_size": 11.7}, "ωB97M-V against r²SCAN+rVV10": {"on_each_member's_sign": {"agree": 10, "disagree": 0}, "on_each_pair's_order": {"agree": 44, "disagree": 0, "too_close_to_tell": 1}, "mean_difference": -0.261, "mean_absolute_difference_as_percent_of_the_mean_size": 8.6, "mean_absolute_difference_in_changes_between_members_as_percent_of_their_mean_size": 4.9}, "RPBE against r²SCAN+rVV10": {"on_each_member's_sign": {"agree": 7, "disagree": 3}, "on_each_pair's_order": {"agree": 42, "disagree": 3}, "mean_difference": -1.71, "mean_absolute_difference_as_percent_of_the_mean_size": 55.9, "mean_absolute_difference_in_changes_between_members_as_percent_of_their_mean_size": 24.9}}}, {"quantity": "the energy of the whole removal from the bulk crystal, in eV", "methods_and_checks": ["A model of a step in thermal atomic layer etching. Materials and reagents are varied systematically, so this pair needn't be a known or workable etch. Each value is the energy of its equation's right side less the left, so a large positive one is a very unfavourable step. What isn't in square brackets is a gas. Each gas is the one written molecule, though some would condense or form dimers, as those of Al and Ga do strongly. Plane-wave PAW DFT, with no zero-point terms. Learned potentials proposed the structures, r²SCAN+rVV10 converged them, and any other method is a single point on those. RPBE has no dispersion term, so can put a state that dispersion binds, as it does a large adsorbed molecule, far too high. This sort missed our check against the temperatures at which chlorosilanes and TiCl₄ begin to etch fluoride powders, which tests only an order. Over 17 cases, the energy of an atom's whole removal from one flat face in r²SCAN+rVV10 put 28 of 38 like pairs (74%) in the measured order, where the mark was 75% and chance gives 50%. Those cases rest on seven slabs, and no other ligand or sort of surface was tested. With two or more ligands on the atom, one search alone can miss a far lower form. "], "members": [{"member": "Br", "note": "[Ga's share of the crystal] + 3 HBr → GaBr₃ + 3 HF.", "r²SCAN+rVV10": 1.36, "HSE06-D3(BJ)": 0.72, "rev-vdW-DF2": 0.69, "RPBE": -0.37, "ωB97M-V": 1.16}, {"member": "CH₃", "note": "[Ga's share of the crystal] + 3 CH₄ → Ga(CH₃)₃ + 3 HF.", "r²SCAN+rVV10": 5.96, "HSE06-D3(BJ)": 5.22, "rev-vdW-DF2": 5.06, "RPBE": 4.01, "ωB97M-V": 5.56}, {"member": "Cl", "note": "[Ga's share of the crystal] + 3 HCl → GaCl₃ + 3 HF.", "r²SCAN+rVV10": 1.78, "HSE06-D3(BJ)": 1.19, "rev-vdW-DF2": 1.1, "RPBE": 0.06, "ωB97M-V": 1.57}, {"member": "C₂H₅", "note": "[Ga's share of the crystal] + 3 C₂H₆ → Ga(C₂H₅)₃ + 3 HF.", "r²SCAN+rVV10": 6.13, "HSE06-D3(BJ)": 5.42, "rev-vdW-DF2": 5.2, "RPBE": 4.3, "ωB97M-V": 5.75}, {"member": "HCOO", "note": "[Ga's share of the crystal] + 3 HCOOH → Ga(HCOO)₃ + 3 HF.", "r²SCAN+rVV10": 2.2, "HSE06-D3(BJ)": 1.94, "rev-vdW-DF2": 1.69, "RPBE": 1.04, "ωB97M-V": 2.1}, {"member": "I", "note": "[Ga's share of the crystal] + 3 HI → GaI₃ + 3 HF.", "r²SCAN+rVV10": 1.2, "HSE06-D3(BJ)": 0.48, "rev-vdW-DF2": 0.52, "RPBE": -0.55, "ωB97M-V": 1.03}, {"member": "NMe₂", "note": "[Ga's share of the crystal] + 3 HNMe₂ → Ga(NMe₂)₃ + 3 HF.", "r²SCAN+rVV10": 4.43, "HSE06-D3(BJ)": 3.89, "rev-vdW-DF2": 3.59, "RPBE": 3.03, "ωB97M-V": 4.17}, {"member": "OCH₃", "note": "[Ga's share of the crystal] + 3 CH₃OH → Ga(OCH₃)₃ + 3 HF.", "r²SCAN+rVV10": 3.74, "HSE06-D3(BJ)": 3.31, "rev-vdW-DF2": 2.95, "RPBE": 2.12, "ωB97M-V": 3.55}, {"member": "acac", "note": "[Ga's share of the crystal] + 3 Hacac → Ga(acac)₃ + 3 HF.", "r²SCAN+rVV10": 1.65, "HSE06-D3(BJ)": 1.37, "rev-vdW-DF2": 1.32, "RPBE": 0.98, "ωB97M-V": 1.38}, {"member": "hfac", "note": "[Ga's share of the crystal] + 3 Hhfac → Ga(hfac)₃ + 3 HF.", "r²SCAN+rVV10": 1.33, "HSE06-D3(BJ)": 1.11, "rev-vdW-DF2": 1.02, "RPBE": 0.77, "ωB97M-V": 1.15}], "agreement": {"margin": 0.03, "all methods but RPBE": {"on_each_member's_sign": {"agree": 10, "disagree": 0}, "on_each_pair's_order": {"agree": 43, "disagree": 1, "too_close_to_tell": 1}}, "all methods": {"on_each_member's_sign": {"agree": 8, "disagree": 2}, "on_each_pair's_order": {"agree": 42, "disagree": 2, "too_close_to_tell": 1}}, "HSE06-D3(BJ) against r²SCAN+rVV10": {"on_each_member's_sign": {"agree": 10, "disagree": 0}, "on_each_pair's_order": {"agree": 43, "disagree": 1, "too_close_to_tell": 1}, "mean_difference": -0.513, "mean_absolute_difference_as_percent_of_the_mean_size": 17.2, "mean_absolute_difference_in_changes_between_members_as_percent_of_their_mean_size": 10.9}, "rev-vdW-DF2 against r²SCAN+rVV10": {"on_each_member's_sign": {"agree": 10, "disagree": 0}, "on_each_pair's_order": {"agree": 43, "disagree": 1, "too_close_to_tell": 1}, "mean_difference": -0.664, "mean_absolute_difference_as_percent_of_the_mean_size": 22.3, "mean_absolute_difference_in_changes_between_members_as_percent_of_their_mean_size": 11.7}, "ωB97M-V against r²SCAN+rVV10": {"on_each_member's_sign": {"agree": 10, "disagree": 0}, "on_each_pair's_order": {"agree": 44, "disagree": 0, "too_close_to_tell": 1}, "mean_difference": -0.236, "mean_absolute_difference_as_percent_of_the_mean_size": 7.9, "mean_absolute_difference_in_changes_between_members_as_percent_of_their_mean_size": 4.9}, "RPBE against r²SCAN+rVV10": {"on_each_member's_sign": {"agree": 8, "disagree": 2}, "on_each_pair's_order": {"agree": 42, "disagree": 2, "too_close_to_tell": 1}, "mean_difference": -1.44, "mean_absolute_difference_as_percent_of_the_mean_size": 48.3, "mean_absolute_difference_in_changes_between_members_as_percent_of_their_mean_size": 25.0}}}]}